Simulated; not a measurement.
{"formula": "Cd2SnO4", "space_group": "Pbam", "property": "the gap and the moments in a hybrid functional", "method": {"name": "a hybrid functional, starting from the crystal as relaxed in r²SCAN", "program": "dft", "settings": {"hybrid": "PBE0"}, "run_in": "PBE0", "as_run": ["The DFT code calculated the crystal as relaxed in r²SCAN, with no atom moved, in PBE0, which has 25% exact exchange at every range, with the rest of exchange and correlation from PBE."], "in_general": "Bands and any moments are made self-consistent in the hybrid from the ground state's magnetic order, with atoms held and without spin–orbit coupling. The less a crystal screens, the more exact exchange it needs. In our tests against 125 nonmagnetic solids' measured gaps, HSE06 was mostly nearer where PBE0 gave under 5 eV, which averaged 0.5 too wide. PBE0 was nearer above. Beyond 6.5 eV both fell short. The DFT code gives the levels and the moments, and our own scripts find the band edges among them."}, "notes": ["The DFT code calculated the crystal as relaxed in r²SCAN, with no atom moved, in PBE0, which has 25% exact exchange at every range, with the rest of exchange and correlation from PBE."], "structure": {"cell": {"a": 5.586, "b": 9.935, "c": 3.2}, "sites": [["Cd", "4g", 0.06, 0.3233, 0], ["Sn", "2b", 0, 0, 0.5], ["O", "4g", 0.2343, 0.0408, 0], ["O", "4h", 0.1361, 0.8082, 0.5]], "relaxed_in": "r²SCAN", "starting_structure": "a measured one from the Crystallography Open Database"}, "values": {"band_gap_by_PBE0_in_eV": 2.74}, "notes_on_the_results": {"notes": ["Band gap (PBE0): 2.74 eV, indirect, from the zone-boundary point k = (0, 0, 0.5) to Γ. The least direct gap is 2.78 eV, at Γ. r²SCAN's own gap is 1.13 eV, and its least direct gap is 1.15 eV. Here k is in the reciprocal axes of the conventional cell."]}, "run_times": {"this_calculation": ["PBE0 single point with band energies (14 atoms, 135 k-points, bands at 7 k-points): 36 s on 16 vCPUs (AMD EPYC)."]}}